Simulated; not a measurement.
{"formula": "MgMn(OH)2Cl2", "space_group": "P3m1", "property": "relaxed structure and formation energy", "method": {"name": "r²SCAN+U+rVV10 (U = 1.7 eV on Mn)", "program": "dft", "known_error": "On oxides and halides with a U in our tests, it missed measured formation enthalpies by 0.03 eV per atom and volumes by 2% on average. Its competing phases and elements may have used any of our builds. Put on one zero, their energies agreed within 0.13 meV per atom in nine of ten, but about one magnetic run in fifty ended in another state."}, "notes": ["A learned potential took the relaxation's first steps, and DFT finished it. No distortion of lower symmetry was looked for, except any that an order of spins or orbitals brings, so the crystal may be unstable against one.", "The hull is built from a list of measured and predicted phases of these elements, in the same method. Most of those were relaxed by a learned potential and then loosely by DFT, which in a few left the potential's cell as it was.", "The energies of the metals with a U, and of O₂, F₂ and Cl₂, each have a shift that is fitted to measured formation enthalpies.", "The formation energy leaves out zero-point energy, which matters with so much hydrogen.", "A label such as O1 counts that element's sites, in the structure's order.", "Our list of phases has no other structure of this formula, so none was compared.", "Its gap is called direct or indirect in the zone of the magnetic cell, which is 4 times as large as the crystal's primitive cell and folds its bands.", "In our tests on oxides of divalent Mn or Ni, the gap in r²SCAN with a U was mostly too narrow, by up to 1.8 eV.", "r²SCAN+U+rVV10 can choose the wrong magnetic order, or give one to a crystal that really has none."], "caution": "Some of these results are doubtful; see the notes after them.", "structure": {"cell": {"a": 3.425, "c": 10.233}, "sites": [["Mg", "1a", 0, 0, 0], ["Mn", "1b", "1/3", "2/3", 0.4995], ["O", "1c", "2/3", "1/3", 0.0722], ["O", "1c", "2/3", "1/3", 0.5792], ["H", "1c", "2/3", "1/3", 0.1669], ["H", "1c", "2/3", "1/3", 0.674], ["Cl", "1a", 0, 0, 0.3346], ["Cl", "1b", "1/3", "2/3", 0.8404]], "relaxed_in": "r²SCAN+U+rVV10 (U = 1.7 eV on Mn)", "before_relaxation": {"source": "a calculated one from the Open Quantum Materials Database", "space_group": "P3m1", "cell": {"a": 3.438, "c": 10.4}, "sites": [["Mg", "1a", 0, 0, 0], ["Mn", "1b", "1/3", "2/3", 0.4964], ["O", "1c", "2/3", "1/3", 0.0718], ["O", "1c", "2/3", "1/3", 0.5776], ["H", "1c", "2/3", "1/3", 0.166], ["H", "1c", "2/3", "1/3", 0.6719], ["Cl", "1a", 0, 0, 0.3346], ["Cl", "1b", "1/3", "2/3", 0.8425]]}}, "values": {"formation_energy_eV_per_atom": -1.805, "energy_above_hull_meV_per_atom": 27, "band_gap_eV": 3.89, "gap_is_direct": true, "least_direct_gap_eV": 3.89, "density_g_per_cm3": 2.94, "volume_Å3_per_atom": 13.0, "magnetic_order": "antiferromagnetic", "kind_of_order_is_decided_in_this_method": true, "net_moment_μB_per_formula_unit": 0.0, "dimensions_of_bonding": 2, "is_polar": true, "nearest_neighbours_Å": {"O–H": 0.97, "Mg–O": 2.11, "Mn–O": 2.14, "Mg–Cl": 2.56, "Mn–Cl": 2.6}, "neighbours": {"Mg": "3 O at 2.11 Å and 3 Cl at 2.56 Å [MgO₃Cl₃ octahedron, angles 82 to 108°]", "Mn": "3 O at 2.14 Å and 3 Cl at 2.60 Å [MnO₃Cl₃ octahedron, angles 82 to 106°]", "O1": "1 H at 0.97 Å and 3 Mg at 2.11 Å", "O2": "1 H at 0.97 Å and 3 Mn at 2.14 Å", "H1 and H2": "1 O at 0.97 Å, facing 3 Cl at 2.61 to 2.62 Å (O–H···Cl 131°)", "Cl1": "3 Mn at 2.60 Å", "Cl2": "3 Mg at 2.56 Å"}, "shortest_distances_of_other_pairs_Å": {"Mg–Mg": 3.43, "Mn–Mn": 3.43}, "lowest_mixture_of_other_formulas": [{"formula": "Mg2(OH)3Cl", "space_group": "Pnma", "share_of_atoms": 0.562, "formation_energy_eV_per_atom": -2.009, "structure_is_by_analogy": true}, {"formula": "Mn(OH)Cl", "space_group": "P2_1/c", "share_of_atoms": 0.25, "formation_energy_eV_per_atom": -1.583, "structure_is_by_analogy": true}, {"formula": "MnCl2", "space_group": "R-3m", "share_of_atoms": 0.188, "formation_energy_eV_per_atom": -1.635, "structure_is_from": "the Materials Project"}], "energy_above_that_mixture_meV_per_atom": 27}, "notes_on_the_results": {"notes": ["Through its 3 O and 3 Cl, Mg shares edges with 6 Mg. Through its 3 O and 3 Cl, Mn shares edges with 6 Mn.", "The strongest bonds, judged by their lengths, form layers, and the shortest contact between those is H–Cl at 2.61 Å. Between atoms other than H it is O–Cl at 3.32 Å.", "The formation energy is relative to hcp Mg, Mn's fitted energy, O₂'s fitted energy, H₂ molecules and Cl₂'s fitted energy.", "In its magnetic order, a distortion shifts atoms by up to 0.01 Å, which is averaged out in the structure that is given.", "Occupations of the d shells' natural orbitals, out of 1 for each spin, with U = 1.7 eV on Mn: Mn, majority 1.00 × 3, 0.99 × 2 and minority 0.09 × 2, 0.03 × 2, 0.02."]}, "run_times": {"relaxation_and_ground_state": ["The learned potential PET-OMat, first guess at the structure, which DFT may not use (8 atoms): 12 s on 4 vCPUs (Intel Xeon).", "r²SCAN+U+rVV10 single point, 6 runs (spin-polarised): from 10 s (8 atoms, 72 k-points, light settings) to 18 s (16 atoms, 36 k-points, light settings) on 4 vCPUs (Intel Xeon), summing to 82 s.", "r²SCAN+U+rVV10 single point, 2 runs (32 atoms, 24 k-points, spin-polarised, light settings): 11 to 14 s each on 16 vCPUs (Intel Xeon).", "r²SCAN+U+rVV10 relaxation, 6 runs (spin-polarised): from 13 s (8 atoms, 144 k-points, 8 steps) to 1.7 min (32 atoms, 144 k-points, 5 steps) on 16 vCPUs (Intel Xeon), summing to 4.3 min.", "r²SCAN+U+rVV10 single point with band energies, 2 runs (32 atoms, 144 k-points, spin-polarised): 52 s (bands at 20 k-points) and 1.8 min (bands at 73 k-points) on 16 vCPUs (Intel Xeon).", "Together these used 2.1 vCPU-hours."]}}